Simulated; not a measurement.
{"formula": "Mg4PtGa3", "space_group": "Pmm2", "property": "relaxed structure and formation energy", "method": {"name": "r²SCAN", "program": "dft", "known_error": "On alloys and other crystals with few anions or none in our tests, it missed measured formation enthalpies by 0.05 eV per atom and volumes by 1.5% on average. Its competing phases and elements may have used any of our builds. Put on one zero, their energies agreed within 0.13 meV per atom in nine of ten, but about one magnetic run in fifty ended in another state."}, "notes": ["A learned potential took the relaxation's first steps, and DFT finished it. No distortion of lower symmetry was looked for, except any that an order of spins or orbitals brings, so the crystal may be unstable against one.", "The values with spin–orbit coupling rest on a further run, with no atom moved. All the others leave it out.", "The hull is built from a list of measured and predicted phases of these elements, in the same method. Most of those were relaxed by a learned potential and then loosely by DFT, which in a few left the potential's cell as it was.", "In our tests the cohesive energies of 22 transition metals missed by 0.4 eV per atom on average, and a compound carries its elements' errors in proportion.", "The states at the Fermi level are averaged over about 0.1 eV.", "A label such as Mg1 counts that element's sites, in the structure's order.", "The formation energy is relative to hcp Mg, fcc Pt and α-Ga.", "Our list of phases has no other structure of this formula, so none was compared."], "values": {"formation_energy_eV_per_atom": -0.369, "energy_above_hull_meV_per_atom": 72, "cohesive_energy_eV_per_atom": 3.0, "band_gap_eV": 0.0, "states_at_fermi_level_per_eV_per_atom": 0.31, "unenhanced_sommerfeld_coefficient_mJ_per_K2_per_mol_of_atoms": 0.72, "density_g_per_cm3": 5.66, "volume_Å3_per_atom": 18.38, "magnetic_order": "none", "formation_energy_with_spin_orbit_eV_per_atom": -0.361, "band_gap_with_spin_orbit_eV": 0.0, "states_at_fermi_level_with_spin_orbit_per_eV_per_atom": 0.31, "dimensions_of_bonding": 3, "is_polar": true, "nearest_neighbours_Å": {"Pt–Ga": 2.52, "Ga–Ga": 2.6, "Mg–Pt": 2.7, "Mg–Ga": 2.77}, "neighbours": {"Mg1": "1 Pt at 2.70 Å, 6 Ga (4 at 2.89 and 2 at 3.06 Å) and 6 Mg (4 at 3.25 and 2 at 3.39 Å)", "Mg2": "7 Ga (1 at 2.77, 4 at 2.85 and 2 at 2.94 Å) and 6 Mg (4 at 3.35 and 2 at 3.39 Å)", "Mg3": "2 Pt at 2.76 Å, 5 Ga (4 at 2.82 and 1 at 2.85 Å) and 6 Mg (4 at 3.35 and 2 at 3.39 Å)", "Mg4": "3 Ga (1 at 2.82 and 2 at 2.85 Å), 4 Pt at 2.85 Å and 6 Mg (4 at 3.25 and 2 at 3.39 Å)", "Pt": "2 Ga at 2.52 Å and 7 Mg (1 at 2.70, 2 at 2.76 and 4 at 2.85 Å)", "Ga1": "2 Pt at 2.52 Å and 7 Mg (1 at 2.77, 4 at 2.82 and 2 at 2.85 Å)", "Ga2 and Ga3": "2 Ga at 2.60 Å and 7 Mg at 2.82 to 3.06 Å"}, "shortest_distances_of_other_pairs_Å": {"Pt–Pt": 3.39}, "lowest_mixture_of_other_formulas": [{"formula": "MgGa", "space_group": "Cmcm", "share_of_atoms": 0.5, "formation_energy_eV_per_atom": -0.173, "structure_is_by_analogy": true}, {"formula": "Mg2PtGa", "space_group": "P6_3/mmc", "share_of_atoms": 0.5, "formation_energy_eV_per_atom": -0.709, "structure_is_from": "OQMD"}], "energy_above_that_mixture_meV_per_atom": 72}, "structure": {"cell": {"a": 3.392, "b": 4.218, "c": 10.277}, "sites": [["Mg", "1a", 0, 0, 0], ["Mg", "1b", 0, 0.5, 0.3337], ["Mg", "1c", 0.5, 0, 0.5255], ["Mg", "1d", 0.5, 0.5, 0.8254], ["Pt", "1a", 0, 0, 0.7377], ["Ga", "1b", 0, 0.5, 0.6031], ["Ga", "1c", 0.5, 0, 0.2477], ["Ga", "1d", 0.5, 0.5, 0.0998]], "relaxed_in": "r²SCAN", "before_relaxation": {"source": "a calculated one from the Alexandria database", "space_group": "Pmm2", "cell": {"a": 3.334, "b": 4.324, "c": 10.373}, "sites": [["Mg", "1a", 0, 0, 0], ["Mg", "1b", 0, 0.5, 0.3343], ["Mg", "1c", 0.5, 0, 0.5238], ["Mg", "1d", 0.5, 0.5, 0.8271], ["Pt", "1a", 0, 0, 0.7389], ["Ga", "1b", 0, 0.5, 0.6024], ["Ga", "1c", 0.5, 0, 0.2479], ["Ga", "1d", 0.5, 0.5, 0.0995]]}}, "notes_on_the_results": {"notes": ["No moments survive from a start with parallel spins."]}, "run_times": {"relaxation_and_ground_state": ["The learned potential PET-MAD, first guess at the structure, which DFT may not use (8 atoms): 12 s on 4 vCPUs (AMD EPYC).", "r²SCAN single point, 4 runs (8 atoms): from 9 s (216 k-points, light settings) to 27 s (648 k-points) on 4 vCPUs (AMD EPYC), summing to 68 s.", "r²SCAN relaxation, 2 runs (8 atoms): 12 s (252 k-points, 5 steps) and 23 s (648 k-points, 8 steps) on 16 vCPUs (AMD EPYC).", "r²SCAN single point with band energies (8 atoms, 324 k-points, bands at 282 k-points): 10 s on 16 vCPUs (AMD EPYC).", "r²SCAN single point with density of states (8 atoms, 120 k-points, 960-point k-mesh for the density of states): 22 s on 4 vCPUs (AMD EPYC).", "r²SCAN+SOC single point with density of states (8 atoms, 120 k-points, 960-point k-mesh for the density of states): 25 s on 16 vCPUs (AMD EPYC).", "Together these used 25 vCPU-minutes."]}}